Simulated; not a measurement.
{"formula": "RbPd2F5", "space_group": "Imma", "property": "dielectric response", "method": {"name": "r²SCAN finite displacements for the vibrations and the Born charges, by forces and Berry phases, and HSE06 perturbation theory for the electronic permittivity, at 0 K, in its magnetic order", "program": "dft", "known_error": "In our tests of this method on magnetic insulators in which HSE06 gave a value, most of them with a U, the electronic permittivity was typically 5% from the measured one (12 crystals, whose mean errors reached 10%), and the static one typically 7% (15, many measured at room temperature, whose mean errors reached 21%), but no tested crystal had a moment on a 4d or 5d metal."}, "notes": ["Perturbation theory here doesn't take r²SCAN with spin, so the electronic permittivity is HSE06's, on the same structure.", "The indices and the reflectance, at normal incidence, hold well below the gap and above the vibrations, and the polarisability is by Clausius and Mossotti's relation. A single permittivity is a mean over directions, and the single index and the reflectance follow from the mean electronic permittivity. The principal indices are listed lowest first, and the birefringence is their spread.", "Tensors have x along a and y in the plane of a and b, and a Born tensor is that of the atom at its site's listed position, with a row for each direction of the field. An element's sites are numbered in the structure's order.", "The listed frequencies are harmonic, at Γ and transverse, with each degenerate set given once. Stability away from Γ wasn't calculated.", "The remaining notes are on the crystal's structure and ground state.", "r²SCAN can choose the wrong magnetic order, or give one to a crystal that really has none."], "caution": "Some of these results are doubtful; see the notes after them.", "structure": {"cell": {"a": 6.306, "b": 7.747, "c": 10.636}, "sites": [["Rb", "4e", 0, 0.25, 0.6007], ["Pd", "4a", 0, 0, 0], ["Pd", "4c", 0.25, 0.25, 0.25], ["F", "4e", 0, 0.25, 0.9098], ["F", "16j", 0.2341, 0.0705, 0.381]], "relaxed_in": "r²SCAN", "starting_structure": "a calculated one from the Materials Project"}, "values": {"static_permittivity": 6.32, "electronic_permittivity": 2.81, "ionic_permittivity": 3.51, "refractive_index": 1.67, "principal_refractive_indices": [1.628, 1.69, 1.706], "birefringence": 0.078, "reflectance_below_the_gap": 0.064, "electronic_polarisability_Å3_per_formula_unit": 11.7, "static_permittivity_tensor": [[5.57, 0, 0], [0, 5.49, 0], [0, 0, 7.9]], "electronic_permittivity_tensor": [[2.65, 0, 0], [0, 2.91, 0], [0, 0, 2.86]], "born_charges_e": [{"site": "Rb", "mean": 1.3, "tensor": [[1.31, 0, 0], [0, 1.38, 0], [0, 0, 1.2]]}, {"site": "Pd1", "mean": 2.36, "tensor": [[2.32, 0, 0], [0, 2.56, 0.04], [0, 0.22, 2.2]]}, {"site": "Pd2", "mean": 1.72, "tensor": [[0.26, 0, 0.12], [0, 2.38, 0], [-0.52, 0, 2.51]]}, {"site": "F1", "mean": -1.16, "tensor": [[-0.66, 0, 0], [0, -1.99, 0], [0, 0, -0.82]]}, {"site": "F2", "mean": -1.05, "tensor": [[-0.81, 0.18, -0.34], [0.1, -1.08, 0.7], [-0.23, 0.74, -1.27]]}], "infrared_active_frequencies_cm-1": [46, 74, 87, 95, 97, 107, 120, 147, 149, 182, 186, 223, 233, 243, 284, 334, 337, 338, 379, 508, 508, 525], "permittivity_that_each_adds": [1.19, 0.68, 0.28, 0.0, 0.01, 0.02, 0.01, 0.12, 0.03, 0.11, 0.04, 0.01, 0.01, 0.01, 0.07, 0.04, 0.21, 0.0, 0.25, 0.24, 0.18, 0.01], "other_optical_frequencies_cm-1": [54, 59, 68, 69, 89, 101, 110, 121, 179, 186, 216, 223, 224, 242, 264, 291, 339, 369, 432, 478, 479, 516, 526], "highest_polar_longitudinal_frequency_cm-1": 574}, "ground_state": {"method": "r²SCAN", "program": "dft", "energy_above_hull_meV_per_atom": 4, "magnetic_order": "antiferromagnetic"}, "notes_on_the_results": {"notes": ["Of the 3.51 that the ions add to the mean permittivity, 1.19 comes from the vibration at 46 cm⁻¹ (kinetic energy 77% Rb and 17% Pd) and 0.68 from that at 74 cm⁻¹ (77% Rb and 16% Pd). The polar vibrations' mean frequency, weighted by what each adds and taken over inverse squares, is 69 cm⁻¹.", "The lowest optical vibration's kinetic energy is 77% Rb and 17% Pd, and the highest one's 77% F and 23% Pd.", "Where the gap without exact exchange is narrow or closed, as it is here, HSE06's electronic permittivity can be far off.", "The structure's symmetry forbids piezoelectricity.", "For comparison, the crystal was relaxed again and calculated wholly in PBEsol, with a U of 3.5 eV on Pd. Its volume there is 0.6% smaller. Its gap on the k-mesh is then 1.82 eV. That gives a mean electronic permittivity of 3.22 and a static one of 7.37, with the lowest vibration at 41 cm⁻¹. That relaxation, and any run in PBEsol with phonons or Berry phases, count in this record's times, but not in its values.", "The remaining notes are on the crystal's structure and ground state.", "Without a U, the gap in r²SCAN of a compound with moments on an open d shell can be several times too narrow."]}, "run_times": {"this_property": ["r²SCAN finite-difference Γ-point phonons with their ground state (16 atoms, 96 k-points, spin-polarised): 6.0 min on 16 vCPUs (AMD EPYC).", "r²SCAN single point with Berry-phase polarisation, 17 runs (16 atoms, 6×6×6 k-mesh, spin-polarised): 16 to 53 s each on 16 vCPUs (AMD EPYC), summing to 11 min.", "HSE06 single point (16 atoms, 32 k-points, spin-polarised): 47 s on 16 vCPUs (AMD EPYC).", "HSE06 DFPT permittivity and Born charges with their ground state (16 atoms, 32 k-points, 64-point k-mesh for the field's response in a reduced basis, 2×2×2 k-mesh for the exact exchange in that response, spin-polarised): 73 min on 32 vCPUs (AMD EPYC).", "PBEsol+U single point, 4 runs (16 atoms, spin-polarised): from 8 s (3×3×3 k-mesh, light settings) to 15 s (45 k-points) on 4 vCPUs (AMD EPYC), summing to 45 s.", "PBEsol+U single point (16 atoms, 144 k-points, spin-polarised): 12 s on 16 vCPUs (AMD EPYC).", "PBEsol+U search for the lowest filling of the orbitals, 2 runs (16 atoms, 16 k-points, spin-polarised, light settings): 8 to 9 s each on 4 vCPUs (AMD EPYC).", "PBEsol+U relaxation (16 atoms, 45 k-points, spin-polarised, 5 steps): 13 s on 16 vCPUs (AMD EPYC).", "PBEsol+U single point with band energies, 2 runs (16 atoms, 144 k-points, spin-polarised): 18 s (bands at 82 k-points) and 23 s (bands at 92 k-points) on 16 vCPUs (AMD EPYC).", "PBEsol+U DFPT Γ-point phonons, permittivity and Born charges with their ground state (16 atoms, 72 k-points, further k-points of its own for the field's response, spin-polarised): 1.8 min on 16 vCPUs (AMD EPYC).", "Together these used 45 vCPU-hours."]}}